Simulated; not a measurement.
{"fragment": "Rh(acac)(CO)2", "formula": "RhC7H7O4", "abbreviations": {"acac": "acetylacetonate, C5H7O2"}, "face": "Rh(111)", "about": "Part of a network of reactions for the thermal atomic layer deposition of Rh on itself. The slab was cut from the crystal at rev-vdW-DF2's lattice (a = 3.811 Å), and is 6.6 Å thick, with its lowest 50% of atoms held. In rev-vdW-DF2's tests of this slab with Cl, CO and an adatom, a finer k-mesh than the energies' moved an energy of adsorption by up to 0.01 eV (0.6%), a wider cell (where the site was the same) by 0.04 eV (2.1%), and more held layers by 0.06 eV (3.0%), where the percentages are of those energies' mean size. The clean slab has no moment in rev-vdW-DF2, but r²SCAN+rVV10 has a magnetic state that is 3 meV an atom lower, which isn't used.", "method": "Plane-wave PAW DFT. rev-vdW-DF2 made the structures and vibrations, from starts that learned potentials proposed, and r²SCAN+rVV10, optB88-vdW and RPBE are single points on those structures. optB88-vdW is close kin to rev-vdW-DF2, so their agreement shows little, and RPBE has no dispersion, so it binds large fragments too weakly. A star marks what is adsorbed. Each fragment is alone in its cell on a clean face, where a film that grows is crowded and rough. Energies are electronic, with no zero-point energy unless they say so. The slab is Rh100, with its lowest 50 atoms held, in a cell of 1.57 nm² by 25 Å, with a dipole correction. Its k-mesh is 2×2 shifted for structures and 3×3 for energies, which are extrapolated from a Gaussian smearing of 0.2 eV. Each energy had a search for lower electronic states. rev-vdW-DF2's also tested for a magnet, and the other methods have spin only where it found one. Free molecules and solids were relaxed in rev-vdW-DF2 too, in cells and meshes of their own, and each method has one cutoff for them and the slab. Atoms count as bonded within 1.22 times the sum of their covalent radii plus 0.1 Å, and hollows of different stacking aren't told apart. Wavenumbers are with the slab held still, so by the reduced mass the stretch of a bond to one of its atoms is too low, by up to about half where that atom is much the lighter.", "search": "The learned potential PET-MAD relaxed 64 starts, which were made by bringing the free molecule down onto the face, and as that could put its centre on the slab, 48 more that were docked. It then tried 32 changes to the lowest. Another learned potential relaxed 96 more starts. DFT relaxed 4 of the proposed structures.", "known_errors": ["Against 9 binding energies of H, O and small molecules on Ru, Rh and Ir, derived from measurements, the mean absolute error was 0.33 eV (29% of the mean size) in rev-vdW-DF2, 0.49 (43%) in r²SCAN+rVV10, 0.33 (29%) in optB88-vdW and 0.29 (25%) in RPBE. In rev-vdW-DF2, all of them were too strong. RPBE's error is mostly that of NH₃ and two alkanes, which it binds too weakly or not at all. In rev-vdW-DF2, 7 differences between them of over 0.2 eV (0.61 on average) were 25% off, and 100% had the right sign. So rev-vdW-DF2 missed our pass mark (0.2 eV and 25%, with differences under 50% off and 85% right in sign). Trends between faces are barely tested. No measured case had a halogen, a precursor or a large ligand, or was on Mo or a compound.", "In all 26 whole reactions that were checked against tabulated enthalpies (of metal halides, carbonyls and RuO₄), all four methods put the way from the gaseous precursor to the film too far uphill, by a mean 1.6 to 1.9 eV a molecule (47% to 57% of the mean size). Their spread doesn't show this error, and how it's shared among the steps is unknown.", "A random 75 early fragments were searched again, about three times as hard and from another seed. In rev-vdW-DF2 that found a state over 0.1 eV lower (3% of a mean formation energy) in 6 of them, by at most 0.8 eV. The larger ones among them had had about 50 to 65 starts on PET-MAD, where later ones have 112."], "adsorption_energy_eV": {"reaction": "Rh(acac)(CO)2(g) → Rh(acac)(CO)2*", "rev-vdW-DF2": -3.27, "r²SCAN+rVV10": -3.95, "optB88-vdW": -3.27, "RPBE": -0.67, "range": "3.28 eV, 118% of their mean size (0.68 eV without RPBE)", "signs": "agree"}, "formation_energy_eV": {"reaction": "Rh(solid) + 7 CH4(g) + 4 H2O(g) → Rh(acac)(CO)2* + 14.5 H2(g)", "rev-vdW-DF2": 6.46, "r²SCAN+rVV10": 7.03, "optB88-vdW": 6.08, "RPBE": 9.73, "range": "3.65 eV, 50% of their mean size (0.95 eV without RPBE)", "signs": "agree"}, "desorption": {"about": "Whole, by detailed balance with an ideal gas, assuming that every collision sticks with no barrier, on 15 sites a nm². It may react sooner. The adsorbate's atoms vibrate harmonically on a rigid slab, with imaginary modes and those under 50 cm⁻¹ raised to that, which understates the entropy of what is loosely bound.", "°C": [200, 300, 400], "rev-vdW-DF2_zero_point_change_on_adsorbing_eV": -0.07, "free_energy_of_adsorption_at_10_Pa_eV": {"rev-vdW-DF2": [-1.79, -1.47, -1.16], "r²SCAN+rVV10": [-2.46, -2.14, -1.83], "optB88-vdW": [-1.79, -1.47, -1.16]}, "log10_rate_constant_per_s": {"rev-vdW-DF2": [-15.3, -9.3, -5.0], "r²SCAN+rVV10": [-22.5, -15.2, -10.1], "optB88-vdW": [-15.3, -9.3, -5.0], "range": [7.2, 5.9, 5.1]}, "unbound_at_this_structure_or_too_weakly_bound_for_a_rate_in": ["RPBE"]}, "in_rev-vdW-DF2": {"bonded": "Rh to 3 Rh; C to 1 Rh (×4); O to 1 Rh", "bonds_to_the_slab_Å": {"Rh1–Rh(s)": [2.5, 2.67, 2.82], "C6–Rh(s)": [2.27], "O7–Rh(s)": [2.25], "C8–Rh(s)": [2.21], "C16–Rh(s)": [1.94], "C18–Rh(s)": [1.97]}, "own_bonds_Å": {"C2–C6": 1.51, "Rh1–O7": 2.19, "C6–O7": 1.34, "C6–C8": 1.45, "C8–C10": 1.46, "C10–C11": 1.51, "Rh1–O15": 2.08, "C10–O15": 1.27, "Rh1–C16": 2.03, "C16–O17": 1.18, "Rh1–C18": 2.03, "C18–O19": 1.18}, "bader_charge_e": -0.44, "bader_charges_e": {"Rh1": 0.62, "C2": 0.01, "C6": 0.58, "O7": -1.04, "C8": -0.1, "C10": 0.79, "C11": 0.01, "O15": -1.08, "C16": 0.84, "O17": -1.08, "C18": 0.84, "O19": -1.08}, "work_function_eV": {"clean": 5.42, "with_it": 5.04}, "d_band_centre_of_the_bonded_atoms_when_clean_eV": -1.77, "largest_move_of_a_slab_atom_Å": 0.24, "wavenumbers_cm-1": "49 59 66 89 91 100 131 144 151 158 194 201 211 216 228 240 252 292 366 383 386 408 414 435 464 472 487 546 573 645 816 862 893 962 977 986 998 1140 1183 1262 1337 1340 1374 1387 1403 1416 1421 1467 1801 1818 2854 2928 2934 3001 3023 3033 3044", "poses_and_their_eV_above_it_on_the_structures_mesh": [["Rh to 3 Rh; C to 1 Rh (×4); O to 1 Rh", 0.0], ["Rh to 3 Rh; C to 1 Rh (×3); O to 1 Rh", 0.43]], "structure_Å": "Rh1 0.00 0.00 2.14; C2 -4.29 -0.90 2.88; H3 -4.05 -1.14 3.94; H4 -5.21 -0.31 2.85; H5 -4.45 -1.87 2.37; C6 -3.11 -0.16 2.29; O7 -2.00 -0.90 2.19; C8 -3.12 1.28 2.36; H9 -4.08 1.71 2.64; C10 -2.01 2.12 2.80; C11 -2.34 3.47 3.38; H12 -2.50 3.36 4.46; H13 -3.26 3.89 2.94; H14 -1.51 4.16 3.23; O15 -0.81 1.74 2.96; C16 0.73 -1.89 2.07; O17 1.02 -2.59 2.98; C18 1.86 0.82 2.21; O19 2.51 1.16 3.13; Rh(s) 0.59 -1.67 0.15; Rh(s) -0.77 0.77 -0.11; Rh(s) 1.93 0.76 0.24; Rh(s) -3.46 0.75 0.24; Rh(s) -2.12 -1.62 0.07"}, "run_times": ["a search for a fragment's poses with the learned potential PET-MAD (119 atoms): 940 s on 16 vCPUs (AMD EPYC).", "relaxations with a learned potential, and not DFT (119 atoms): 39 s on one shared H100.", "rev-vdW-DF2 relaxation of a slab, 5 runs (100 to 119 atoms): 59 to 537 s each on 16 vCPUs (AMD EPYC).", "rev-vdW-DF2 single point on a slab, with a search for lower electronic states, 3 runs (100 to 119 atoms): 37 to 904 s each on 16 vCPUs (AMD EPYC).", "r²SCAN+rVV10 single point on a slab, with a search for lower electronic states, 2 runs (100 to 119 atoms): 352 s each on 16 vCPUs (AMD EPYC).", "optB88-vdW single point on a slab, with a search for lower electronic states, 2 runs (100 to 119 atoms): 75 to 103 s each on 16 vCPUs (AMD EPYC).", "RPBE single point on a slab, with a search for lower electronic states, 2 runs (100 to 119 atoms): 57 to 87 s each on 16 vCPUs (AMD EPYC).", "rev-vdW-DF2 force constants of an adsorbate by finite differences in the DFT code, 4 runs (119 atoms): 841 to 1,072 s each on 16 vCPUs (AMD EPYC)."]}